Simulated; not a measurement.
{"formula": "PbBr2", "space_group": "Pnma", "property": "an insulator's quasiparticle gap, as photoemission measures it", "method": {"name": "G₀W₀, starting from the crystal as relaxed in r²SCAN+rVV10", "program": "dft", "settings": {"start": "PBE"}, "as_run": ["G₀W₀ from PBE, by the DFT code, on the structure that r²SCAN+rVV10 relaxed in the DFT code, with the screening's full dependence on frequency and without spin–orbit coupling or phonons."], "by_quantity": ["band gap, least direct gap: G₀W₀ from PBE"], "in_general": "One step of many-body perturbation theory corrects a starting functional's band edges for screened exchange and correlation. Excitons, phonons and spin–orbit coupling, which usually lower absorption edges, are left out. Started from r²SCAN it averaged 0.1 eV above 24 simple solids' measured gaps, and started from HSE06 0.3, scattering by 0.2. From r²SCAN, shallow filled d levels left gaps too narrow, by 1.4 eV in CuCl and 0.5 in ZnO, probably partly because our basis is incomplete. The DFT code calculates the quasiparticle levels. Our own scripts extrapolate them in plane waves and k-points, interpolate the corrections onto the crystal's denser bands, and for heavy atoms may estimate spin–orbit coupling from its effect in r²SCAN.", "caveats": ["One step of GW depends on its start. From PBE it usually leaves gaps too narrow, most with shallow filled d levels, or where it more than doubles PBE's gap."]}, "notes": ["G₀W₀ from PBE, by the DFT code, on the structure that r²SCAN+rVV10 relaxed in the DFT code, with the screening's full dependence on frequency and without spin–orbit coupling or phonons."], "caution": "Some of these results are doubtful; see the notes after them.", "values": {"band_gap_by_G₀W₀_from_PBE_in_eV": 4.44, "least_direct_gap_by_G₀W₀_from_PBE_in_eV": 4.57, "excess_of_the_least_direct_gap_over_the_band_gap_by_G₀W₀_from_PBE_in_eV": 0.13}, "structure": {"cell": {"a": 8.004, "b": 4.725, "c": 9.58}, "sites": [["Pb", "4c", 0.2344, 0.25, 0.0895], ["Br", "4c", 0.0172, 0.25, 0.8384], ["Br", "4c", 0.1419, 0.25, 0.4206]], "relaxed_in": "r²SCAN+rVV10", "starting_structure": "a measured one from the Crystallography Open Database"}, "notes_on_the_results": {"notes": ["Band gap by G₀W₀: 4.44 eV, indirect, from a point near k = (0.39, 0.45, 0.03) to a point near k = (0.37, 0, 0.41). The least direct gap is 4.57 eV, at a point near k = (0.37, 0, 0.37). Here k is in the reciprocal axes of the conventional cell.", "In PBE, G₀W₀'s two edge states lie 3.12 eV apart. With bare exact exchange in place of PBE's exchange and correlation they would lie 10.0 eV apart, so screening takes back 5.5 eV. The quasiparticles' weights Z are 0.76 at the top and 0.80 at the bottom.", "Convergence: 16 k-points, with the screening and the empty bands cut off at 100 eV, give an unconverged 4.18 eV. Extrapolating the mesh, from 8 and 16 points, changes that by −0.02 eV. Extrapolating the basis, by runs with harder PAW files and cutoffs of up to 260 eV on a coarser mesh, and by a remainder that is fitted to higher cutoffs in small cells, changes it by +0.28 eV. An edge lies between the mesh's points, where the correction is interpolated. The numerical error is about ±0.07 eV, mostly from the basis.", "Spin–orbit coupling narrows r²SCAN's gap by 0.67 eV."], "on_the_method": {"caveats": ["An edge lies between the mesh's points, where the correction is interpolated. The numerical error is about ±0.07 eV, mostly from the basis."], "uncertainty_of_the_calculation": {"band gap": "0.07 eV"}}}, "run_times": {"this_calculation": ["G₀W₀@PBE quasiparticle energies with their ground state, 4 runs (12 atoms): from 70 s (2 k-points, 879 bands, 100 eV screening cutoff) to 9.1 min (2 k-points, 1,856 bands, 165 eV screening cutoff) on 4 vCPUs (AMD EPYC), summing to 17 min.", "G₀W₀@PBE quasiparticle energies with their ground state, 2 runs (12 atoms): 3.6 min (16 k-points, 879 bands, 100 eV screening cutoff) and 22 min (2 k-points, 3,561 bands, 260 eV screening cutoff) on 16 vCPUs.", "r²SCAN+rVV10 single point with band energies (12 atoms, 45 k-points, bands at 2 k-points): 5 s on 4 vCPUs (AMD EPYC).", "r²SCAN single point, 2 runs (12 atoms): 5 s (45 k-points) and 7 s (108 k-points) on 4 vCPUs (AMD EPYC).", "r²SCAN single point with band energies, 3 runs (12 atoms, 45 k-points): from 5 s (bands at 56 k-points) to 9 s (bands at 77 k-points) on 16 vCPUs, summing to 21 s.", "r²SCAN single point with band energies, 2 runs (12 atoms, 45 k-points): 5 s (bands at 3 k-points) and 9 s (bands at 30 k-points) on 4 vCPUs (AMD EPYC).", "r²SCAN+SOC single point with band energies (12 atoms, 45 k-points, with a search for the band edges over many further k-points): 12 s on 16 vCPUs (AMD EPYC).", "Together these used 8.1 vCPU-hours."]}}